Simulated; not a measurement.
{"formula": "Na3Mg(CO3)2Cl", "space_group": "Fd-3", "property": "Bader charges", "method": {"name": "r²SCAN, with Bader's analysis of the density", "program": "our DFT code", "known_error": "In our tests on over 100 crystals, our DFT code's and VASP's mean charges of an element differed by 0.01 e in the median, and by about 0.3 e at most, in perchlorates, where our DFT code's match a calculation with all the electrons."}, "notes": ["A Bader charge is not an oxidation state: in a salt it's usually smaller, and in an alloy it also counts how the atoms share the space.", "Our own script averages the atoms' charges, and gives any maximum of the density on a bond between two like atoms of a non-metal or metalloid to those atoms.", "The remaining notes are on the crystal's structure and ground state.", "The gap in r²SCAN is typically 20 to 30% too narrow, by our tests."], "structure": {"origin_choice": 2, "cell": {"a": 14}, "sites": [["Na", "48f", 0.3981, 0.125, 0.125], ["Mg", "16c", 0, 0, 0], ["C", "32e", 0.2169, 0.2169, 0.2169], ["O", "96g", 0.014, 0.1046, 0.2711], ["Cl", "16d", 0.5, 0.5, 0.5]], "relaxed_in": "r²SCAN", "starting_structure": "a measured one from the Crystallography Open Database"}, "values": {"mean_charges_e": {"Na": 0.89, "Mg": 1.78, "C": 2.38, "O": -1.39, "Cl": -0.87}, "mean_basin_volumes_Å3": {"Na": 8.9, "Mg": 4.6, "C": 3.4, "O": 15.0, "Cl": 37.9}}, "ground_state": {"method": "r²SCAN", "program": "our DFT code", "energy_above_hull_meV_per_atom": 0, "magnetic_order": "none"}, "notes_on_the_results": {"notes": ["The basins leave out 3% of the cell, where the density is under 0.001 electrons per bohr³."]}, "run_times": {"this_property": ["Our DFT code, r²SCAN single point with Bader charges (52 atoms, 4×4×4 k-mesh): 16 s on 16 vCPUs (AMD EPYC)."]}}